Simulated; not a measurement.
{"formula": "BiV5O10", "space_group": "C2/m", "property": "refractive index and optical absorption", "method": {"name": "r²SCAN+U by independent particles, moved to HSE06's gap, without excitons, local fields, phonons or spin–orbit coupling", "program": "dft", "known_error": "We have no test on magnets, and in our tests on 54 other crystals with direct gaps over 1.2 eV, it missed the refractive index measured below the gap by 3% on average."}, "notes": ["HSE06 can hold up moments and open a false gap in a compound that is really a metal, as many with one d electron or a mixed valence are.", "The onsets share the error of HSE06's gap. In our tests on seven magnetic oxides of Ti or V, HSE06's gap was 0.9 to 2.2 eV wider than the measured one.", "The remaining notes are on the crystal's structure and ground state.", "The crystal's structure is within 0.1 Å of space group I4/m.", "In our tests on oxides, the gap in r²SCAN with a U missed measured ones by 0.5 eV on average, and was about as often too wide as too narrow.", "r²SCAN+U can choose the wrong magnetic order, or give one to a crystal that really has none."], "caution": "Some of these results are doubtful; see the notes after them.", "structure": {"cell": {"a": 13.909, "b": 15.087, "c": 9.811, "beta": 134.84}, "sites": [["Bi", "4g", 0, 0.1112, 0], ["Bi", "4g", 0, 0.3184, 0], ["V", "4i", 0.1472, 0, 0.4769], ["V", "4i", 0.3303, 0, 0.1828], ["V", "8j", 0.1413, 0.4029, 0.4687], ["V", "8j", 0.1439, 0.2007, 0.4719], ["V", "8j", 0.1679, 0.0978, 0.8106], ["V", "8j", 0.1699, 0.2971, 0.81], ["O", "4i", 0.0444, 0, 0.7197], ["O", "4i", 0.2938, 0, 0.9534], ["O", "4i", 0.3339, 0, 0.3805], ["O", "4i", 0.3439, 0, 0.6406], ["O", "8j", 0.04, 0.3966, 0.7034], ["O", "8j", 0.0468, 0.2004, 0.7156], ["O", "8j", 0.1521, 0.3029, 0.3445], ["O", "8j", 0.1549, 0.1037, 0.3475], ["O", "8j", 0.1572, 0.1004, 0.6201], ["O", "8j", 0.1638, 0.3004, 0.6233], ["O", "8j", 0.1962, 0.1043, 0.0456], ["O", "8j", 0.1959, 0.3014, 0.0427]], "relaxed_in": "r²SCAN+U (U = 1 eV on V)", "starting_structure": "a calculated one from the Materials Project"}, "values": {"refractive_index_at_long_wavelengths": 3.1, "electronic_permittivity": 9.59, "refractive_index_at_589_nm": 2.71, "refractive_index_at_589_nm_by_polarisation": {"along a": 2.11, "perpendicular to the ab plane": 2.63, "along b": 3.37}, "birefringence_at_long_wavelengths": 0.211, "birefringence_at_589_nm": 1.268, "abbe_number": null, "onset_of_direct_absorption_at_1_per_μm_eV": 0.97, "onset_above_band_gap_eV": 0.02, "onset_of_direct_absorption_at_10_per_μm_eV": 1.25, "direct_absorption_at_589_nm_per_μm": 26, "efficiency_of_an_ideal_solar_cell_0.5_μm_thick_by_direct_absorption_percent": 30.0}, "ground_state": {"method": "r²SCAN+U", "program": "dft", "energy_above_hull_meV_per_atom": 7, "magnetic_order": "ferromagnetic", "kind_of_order_is_decided_in_this_method": false}, "notes_on_the_results": {"notes": ["Every transition is moved up by 0.75 eV, which makes the least direct gap 0.96 eV, as in HSE06. That is also its band gap, to within 0.02 eV. The calculated cell is nearly 5 copies of a smaller one, whose bands it folds together, so the least direct gap here may be an indirect gap of that smaller cell.", "The transition across r²SCAN+U's least direct gap, at Γ in this cell's folded zone, is weak: its Kane energy 2|p|²/m is 0.05 eV, as a mean over polarisations. The first transition at that point whose mean Kane energy is 1 eV or more lies 1.56 eV higher.", "Some polarisation reaches 1 per μm at 0.96 eV, and at 1.12 eV all of them do, a spread of 0.16 eV. The first polarisation lies nearly perpendicular to the bc plane and the last along b, 90° apart.", "Up to 8 eV, the mean ε₂, smoothed by 0.1 eV, has peaks of 6.4 at 1.4 eV, 6.8 at 2.0 eV and 6.5 at 5.5 eV.", "Light of 589 nm lies above the direct gap, so the index there is the real part of a complex one, which we haven't tested and which can change fast with the wavelength. The mean index doesn't rise from 656 nm to 486, where it is 3.21 and 2.31, so it has no Abbe number.", "Sunlight (AM1.5G) offers 51.1 mA/cm² above the band gap of 0.95 eV, of which a film 500 nm thick on a mirror, with no reflection at its front, absorbs 49.5. With only the radiative loss of a perfect absorber with that gap, a film's efficiency would be 30.0%. That is as uncertain as the absorption near the edge.", "The shift exceeds the gap that it corrects, so the strength of the absorption near the edge is uncertain. Where that absorption is strong, the index is uncertain too, even at long wavelengths. In a magnet one shift for all transitions is crude, and those within an ion's own shell, which colour many such crystals, are missing. If p, d or f levels of Bi form a band edge, spin–orbit coupling mixes them, which can brighten a weak or forbidden transition, though not one that parity forbids, and can shrink the spread between polarisations.", "The remaining notes are on the crystal's structure and ground state.", "The crystal's relaxation began in space group P-1 with 64 atoms in the primitive cell, and ended within 0.03 Å of the higher symmetry of space group C2/m.", "The magnetic order is undecided, since the lowest states are too close to rank with confidence.", "The gap depends on the order: in r²SCAN+U and on the same k-points, another state, with opposed spins and no net moment, has a gap that is 0.17 eV wider.", "The ground state's band edges weren't searched for again with spin–orbit coupling, so its gap with that may be too wide."]}, "run_times": {"this_property": ["HSE06 single point with band energies, 3 runs (64 atoms, 8 k-points, spin-polarised): from 3.0 min (bands at 4 k-points) to 6.1 min (bands at 7 k-points) on 32 vCPUs (Intel Xeon), summing to 13 min.", "PBEsol+U single point, 2 runs (64 atoms, 8 k-points, spin-polarised): 15 to 29 s each on 16 vCPUs (AMD EPYC).", "PBEsol+U search for the lowest filling of the orbitals (64 atoms, 8 k-points, spin-polarised, light settings): 4.5 min on 16 vCPUs (AMD EPYC).", "r²SCAN+U single point with independent-particle optics (64 atoms, 4×4×4 k-mesh, 561 bands, k·p interpolation between the k-points, spin-polarised): 7.2 min on 16 vCPUs (AMD EPYC).", "r²SCAN+U single point with independent-particle optics (64 atoms, 4×4×4 k-mesh, 1 k-point for the optics, 172 empty bands, spin-polarised): 15 min on 16 vCPUs (AMD EPYC).", "Together these used 14 vCPU-hours."]}}